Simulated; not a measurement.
{"formula": "MnH2F6", "space_group": "C2/c", "property": "magnetic ground state among collinear orders", "method": {"name": "r²SCAN+U+rVV10 (U = 1.7 eV on Mn)", "program": "dft", "known_error": "On oxides and halides with a U in our tests, it told rightly whether a magnet has a net moment or is an antiferromagnet in 158 of 184, missed measured ordered moments by 0.3 μB on average, and gave an order to 10 of 11 that really have none. Its competing phases and elements may have used any of our builds. Put on one zero, their energies agreed within 0.13 meV per atom in nine of ten, but about one magnetic run in fifty ended in another state."}, "notes": ["The moments are spins alone, and a site's is that within a sphere whose radius is about 0.4 of its atom's shortest bond.", "A label such as F2 counts that element's sites, in the structure's order.", "In our tests on five chlorides and bromides, the gap in r²SCAN with a U was up to 1.5 eV too narrow. We have tested no fluoride, whose gap may be several eV too narrow."], "caution": "Some of these results are doubtful; see the notes after them.", "values": {"magnetic_order": "ferromagnetic", "kind_of_order_is_decided_in_this_method": false, "net_moment_μB_per_formula_unit": 3.0, "magnetisation_T": 0.37, "site_moments_μB": {"Mn": 2.35, "F2": 0.07}, "list_of_orders": [{"order": "parallel spins", "energy_meV_per_magnetic_atom": 0}, {"order": "spins opposed in none of the Mn–Mn pairs at 2.92 Å, half at 5.69 Å and half at 6.42 Å", "energy_meV_per_magnetic_atom": 0.0}, {"order": "spins opposed in none of the Mn–Mn pairs at 2.92 Å, all at 5.69 Å and all at 6.42 Å", "energy_meV_per_magnetic_atom": 0.0}, {"order": "spins opposed in half of the Mn–Mn pairs at 2.92 Å, all at 5.69 Å and half at 6.42 Å", "energy_meV_per_magnetic_atom": 1.0}, {"order": "spins opposed in all of the Mn–Mn pairs at 2.92 Å, all at 5.69 Å and none at 6.42 Å", "energy_meV_per_magnetic_atom": 2.0}]}, "structure": {"cell": {"a": 9.71, "b": 8.416, "c": 4.724, "beta": 97.43}, "sites": [["Mn", "4e", 0, 0.1018, 0.25], ["H", "8f", 0.1333, 0.48, 0.8166], ["F", "8f", 0.1027, 0.0713, 0.6017], ["F", "8f", 0.1107, 0.2369, 0.1326], ["F", "8f", 0.1358, 0.4339, 0.6337]], "relaxed_in": "r²SCAN+U+rVV10 (U = 1.7 eV on Mn)", "starting_structure": "a calculated one from the Alexandria database"}, "ground_state": {"method": "r²SCAN+U+rVV10", "program": "dft", "energy_above_hull_meV_per_atom": 33}, "notes_on_the_results": {"notes": ["By their coarse meshes of k-points, the list's energies can be several meV off.", "The magnetic order is undecided, since the lowest states are too close to rank with confidence. One of them has opposed spins and no net moment, and the values are for another.", "This is the lowest state found from 11 collinear starts. The list's distances and energies, per Mn, are from rougher runs with fewer k-points, on the structure relaxed from parallel spins. With the full k-points, and relaxed only where that promised a gain, the best other state lies within 0.1 meV per Mn of it. In the rougher runs, an opposed order at +2.1 meV per Mn has a gap in r²SCAN+U+rVV10 that is 0.26 eV wider than parallel spins'. The list leaves out further states, from +1.1 up."]}}